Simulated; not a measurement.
{"formula": "La2TiAu3Ge4", "space_group": "P-4m2", "property": "orbital make-up of the electronic states", "method": {"name": "r²SCAN, with Löwdin's projections of the states", "program": "our DFT code", "known_error": "In our tests on 61 crystals, our DFT code and VASP agreed within 0.05 eV on a centre and 1 point on a share nine times in ten, but another choice of orbitals often changes a share by 10 to 60% of itself, and typically moves a centre by 0.1 eV, or by 0.3 for an early metal's d and 0.7 for a metal's p."}, "notes": ["Our DFT code projects the states on free atoms' orbitals, made orthogonal by Löwdin's method, and our own script averages over energy, so counts and shares are approximate.", "A shell's centre is the mean energy of the middle 80% of its filled states, over all its element's atoms, and its marks are the means around their 10% and 90% points. Its count includes its share of the bonds, so a formally empty shell has one too.", "Energies are from the Fermi level, and states are counted down to −12 eV, or −17 for La 5d, Ti 3d, Ge 4s and Ge 4p. A shell may have gaps between its marks, so its centre is a mean and needn't be a level. Weight in a distant band can pull a mark far out, and the centre too.", "Densities of states are of both spins, and are converged to about 5%, except beside narrow peaks and in dips. Those at the Fermi level are averaged over about 0.1 eV, so beside a steep edge they take in its tail.", "The rest of the states lies in shells that aren't named, such as most elements' outer s, or in no orbital, as between the atoms. Most metals' empty p shells aren't projected on, so their neighbours' counts and shares take in part of that weight.", "The d shell of La is wide enough to take in part of the neighbours' states, so its weight in the filled states and at the Fermi level can be too high.", "The f shell of La is empty in the free atom, so its count is mixed in from other states, and its weight in the filled states and at the Fermi level depends much on the projection.", "These states are calculated without spin–orbit coupling, which would split Au 5d.", "The remaining notes are on the crystal's structure and ground state.", "r²SCAN can give a metal moments that are too large, or that the real one lacks, and can choose the wrong order."], "caution": "The crystal's structure or ground state is in some doubt; see the notes after the results.", "values": {"filled_shells": {"La 5d": {"electrons_per_atom": 2.1, "centre_eV": -2.88, "lower_mark_eV": -8.1, "upper_mark_eV": -0.5}, "La 4f": {"electrons_per_atom": 0.2, "centre_eV": -1.99, "lower_mark_eV": -6.0, "upper_mark_eV": -0.3}, "Ti 3d": {"electrons_per_atom": 2.8, "centre_eV": -1.49, "lower_mark_eV": -4.9, "upper_mark_eV": -0.2}, "Au 5d": {"electrons_per_atom": 9.5, "centre_eV": -5.58, "lower_mark_eV": -6.7, "upper_mark_eV": -3.8}, "Ge 4s": {"electrons_per_atom": 1.5, "centre_eV": -8.81, "lower_mark_eV": -11.0, "upper_mark_eV": -3.0}, "Ge 4p": {"electrons_per_atom": 3.0, "centre_eV": -3.37, "lower_mark_eV": -6.8, "upper_mark_eV": -1.0}}, "states_at_the_fermi_level_per_eV_per_atom": 0.42, "mean_states_per_eV_per_atom_in_ranges_from_the_fermi_level": {"−1.5 to 0 eV": 0.43, "−0.3 to 0 eV": 0.44, "0 to 0.3 eV": 0.44, "0 to 1.5 eV": 0.62}, "shares_at_the_fermi_level_percent": {"Ti 3d": 32, "La 5d": 29, "Ge 4p": 18, "Au 5d": 6, "La 4f": 4, "Ge 4s": 3, "the rest": 7}, "states_at_the_fermi_level_per_eV_per_atom_of_its_element": {"La 5d": 0.62, "La 4f": 0.078, "Ti 3d": 1.35, "Au 5d": 0.089, "Ge 4s": 0.027, "Ge 4p": 0.19}}, "structure": {"cell": {"a": 4.376, "c": 10.968}, "sites": [["La", "2g", 0, 0.5, 0.2571], ["Ti", "1a", 0, 0, 0], ["Au", "1b", 0.5, 0.5, 0], ["Au", "2g", 0, 0.5, 0.6322], ["Ge", "1c", 0.5, 0.5, 0.5], ["Ge", "1d", 0, 0, 0.5], ["Ge", "2g", 0, 0.5, 0.865]], "relaxed_in": "r²SCAN", "starting_structure": "a calculated one from the Alexandria database"}, "ground_state": {"method": "r²SCAN", "program": "our DFT code", "energy_above_hull_meV_per_atom": 80, "magnetic_order": "ferromagnetic", "kind_of_order_is_decided_in_this_method": false}, "notes_on_the_results": {"notes": ["Within 1.5 eV of the Fermi level the density of states, per eV and atom and averaged over about 0.1 eV, is highest (1.04) at the upper end of that range. Within 1.5 eV of the Fermi level it is lowest (0.27) at −0.55 eV.", "The remaining notes are on the crystal's structure and ground state.", "The magnetic order is undecided, since the lowest states are too close to rank with confidence."]}, "run_times": {"this_property": ["Our DFT code, r²SCAN single point with density of states (10 atoms, 256 k-points, 1,350-point k-mesh for the density of states, spin-polarised): 90 s on 16 vCPUs (AMD EPYC)."]}}